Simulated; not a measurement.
{"formula": "Y3Ni3Al8", "space_group": "C2/m", "property": "electric field gradients and quadrupole couplings", "method": {"name": "r²SCAN", "program": "our DFT code", "known_error": "In our tests on 74 crystals, 83 quadrupole couplings of various elements lay typically 10% from the measured ones, and within 25% four times in five, though small ones can be far off."}, "notes": ["The gradients are for atoms at rest. Vzz is the tensor's principal value of largest size. A coupling is the size of eQVzz/h, for the isotope's tabulated quadrupole moment Q (Stone, IAEA, INDC(NDS)-0833, 2021). A site's number counts its element's sites in the structure's order."], "caution": "Some of these results are doubtful; see the notes after them.", "structure": {"cell": {"a": 15.432, "b": 4.312, "c": 8.821, "beta": 124.69}, "sites": [["Y", "2a", 0, 0, 0], ["Y", "4i", 0.2839, 0, 0.2899], ["Ni", "2c", 0, 0, 0.5], ["Ni", "4i", 0.3481, 0, 0.9979], ["Al", "4i", 0.13, 0, 0.4262], ["Al", "4i", 0.1504, 0, 0.867], ["Al", "4i", 0.3501, 0, 0.7257], ["Al", "4i", 0.491, 0, 0.3241]], "relaxed_in": "r²SCAN", "starting_structure": "a calculated one from the Alexandria database"}, "values": {"sites": {"Y1": {"Vzz_1e21_V_per_m2": -7.23, "asymmetry": 0.55}, "Y2": {"Vzz_1e21_V_per_m2": 2.44, "asymmetry": 0.04}, "Ni1": {"Vzz_1e21_V_per_m2": 1.52, "asymmetry": 0.42, "isotope": "61Ni", "quadrupole_coupling_size_MHz": 5.94, "highest_NQR_line_MHz": 3.06}, "Ni2": {"Vzz_1e21_V_per_m2": 1.61, "asymmetry": 0.59, "isotope": "61Ni", "quadrupole_coupling_size_MHz": 6.3, "highest_NQR_line_MHz": 3.33}, "Al1": {"Vzz_1e21_V_per_m2": -1.86, "asymmetry": 0.31, "Vzz_axis": "at 32° to its shortest bond (to Ni)", "isotope": "27Al", "quadrupole_coupling_size_MHz": 6.6, "highest_NQR_line_MHz": 1.94}, "Al2": {"Vzz_1e21_V_per_m2": 1.68, "asymmetry": 0.44, "Vzz_axis": "at 84° to its shortest bond (to Ni)", "isotope": "27Al", "quadrupole_coupling_size_MHz": 5.97, "highest_NQR_line_MHz": 1.73}, "Al3": {"Vzz_1e21_V_per_m2": 1.56, "asymmetry": 0.54, "Vzz_axis": "at 82° to its shortest bond (to Ni)", "isotope": "27Al", "quadrupole_coupling_size_MHz": 5.52, "highest_NQR_line_MHz": 1.57}, "Al4": {"Vzz_1e21_V_per_m2": -1.49, "asymmetry": 0.25, "Vzz_axis": "towards a neighbouring Ni", "isotope": "27Al", "quadrupole_coupling_size_MHz": 5.29, "highest_NQR_line_MHz": 1.57}}}, "ground_state": {"method": "r²SCAN", "program": "our DFT code", "energy_above_hull_meV_per_atom": 96, "magnetic_order": "none"}, "notes_on_the_results": {"notes": ["By Löwdin's projections, Al1's p orbital along the axis of Vzz holds 0.85 electrons, and the two across it 0.71 each on average; Al2's p orbital along the axis of Vzz holds 0.73 electrons, and the two across it 0.82 each on average; Al3's p orbital along the axis of Vzz holds 0.75 electrons, and the two across it 0.81 each on average. These counts move charge from anions to cations, so they compare only between sites with like neighbours, and to about 0.03 electron. In our tests an imbalance of under 0.2 electron followed the gradient poorly.", "The gradient at Ni1 and Ni2 is less sure than the known error says. In our repeats of gradients over 0.3 × 10²¹ V/m² that passed our other checks, our DFT code's and VASP's sizes differed by over a quarter at 17 of 48 sites of Ni and 12 of 44 of Ir, against 4% of all others.", "At Y1, Y2, Ni1 and Ni2, a coarser mesh of k-points may change the gradient by up to a quarter, or by 0.04 × 10²¹ V/m² where it is small."]}, "run_times": {"this_property": ["Our DFT code, r²SCAN single point with electric field gradients, 2 runs (14 atoms): 14 s (400 k-points) and 18 s (882 k-points) on 16 vCPUs (AMD EPYC).", "Our DFT code, r²SCAN single point (14 atoms, 400 k-points): 20 s on 16 vCPUs (AMD EPYC).", "Together these used 14 vCPU-minutes."]}}